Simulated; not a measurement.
{"material": "P6₃/mmc Cd(0001) on P6₂22 NbGe₂(0001)", "family": "joints between two conductors", "design": {"substrate": "NbGe2", "film": "Cd", "fit": 1}, "method": "One abrupt interface between two stoichiometric slabs in vacuum, at 0 K, with the film strained to the substrate. Indices are on the axes of each space group's standard setting. Each crystal was relaxed beforehand in r²SCAN+rVV10 in VASP. The learned potential PET-MAD ranked its faces and endings, and with D3 chose the arrangement, and but for magnetic metals and some other magnets set the film's thinning and inner displacements and each slab's far face, which DFT holds as they are. r²SCAN+rVV10 in our DFT code (PAW, 480 eV, dipole correction) relaxed up to 6 Å on each side of the interface, and the same atoms of each slab alone, for up to three pairs of endings. The values are those of the pair with the highest work of separation less the cost of its two cuts, which is the potential's less what the bare slabs gain in DFT.", "check_against_measurements": {"summary": "The works were compared with published values for 30 pairs. The 6 pairs of solid elements, whose values rest on estimated surface energies, were 0.27 J/m² off (root mean square), but the 24 of a metal on a carbide, nitride or boride, mostly measured as liquid drops and then raised by 28% (the median by which the solid metals' calculated surface energies exceed their liquids' measured surface tensions), were 1.3 J/m² too high on average, and their differences hardly beat predicting none (1.15 against 1.26 J/m²). The work functions of 41 faces, nearly all of elements, were 0.31 eV off, and 0.11 eV too low on average. Works between other compounds, and the distance, are unchecked. About a fifth of the library was added after this comparison: most of its magnets, ordered alloys and semimetals, every crystal of over 24 atoms, and those with Pr, Nd or a noble gas.", "properties": {"work of separation": {"bar": "missed, with an error in a change of 1.18 J/m², against a bar of 0.45 and 1.44 for predicting no change", "least_change_taken_as_resolved": "1.45 J/m²"}, "contact potential": {"bar": "missed, with an error in a change of 0.41 eV, against a bar of 0.30 and 0.82 for predicting no change", "least_change_taken_as_resolved": "0.45 eV"}}}, "warnings": ["Nothing tests how far the two crystals would react in time, or whether this interface could be grown. Other faces, endings or oxygen contents can give very different values."], "substrate": {"formula": "NbGe2", "space_group": "P6_222", "lattice_lengths_A": [4.957, 4.957, 6.768], "face": "(0001)", "cells_in_the_ending": 1, "outer_planes_before_relaxing": "NbGe₂, NbGe₂ at 2.3 Å", "on_the_relaxed_bare_face": "each element's outermost atom lies at a depth of 0.0 Å for Ge and 0.2 Å for Nb", "bare_work_function_eV": 4.3}, "film": {"formula": "Cd", "space_group": "P6_3/mmc", "lattice_lengths_A": [2.981, 2.981, 5.549], "face": "(0001)", "cells_in_the_ending": 1, "outer_planes_before_relaxing": "Cd, Cd at 2.8 Å", "note": "The lattice lengths are the unstrained crystal's, and the bare levels the strained film's.", "bare_work_function_eV": 3.93}, "fit": "3 cells of Cd(0001) on 1 of NbGe₂(0001), with [01-10] along [11-20], in 21.3 Å² and 33 atoms; the film is strained by −4.0% and −4.0% in the plane and +7.5% along its normal", "values": {"work_of_separation_J_per_m2": 1.63, "shortest_distance_across_A": 2.95, "contact_potential_eV": -0.37}, "standard_errors": {}, "definitions": {"work_of_separation_J_per_m2": "The energy to part the interface into two relaxed slabs, with the film still strained.", "shortest_distance_across_A": "The shortest distance between an atom of the substrate and one of the film.", "contact_potential_eV": "The film's work function less the substrate's, on the bare faces that join."}, "search": ["the learned potential PET-MAD, with D3's dispersion, relaxed 32 placings, and has a work of separation of 1.72 J/m² for this one", "NbGe₂ ends, before relaxing and in one cell of its face, in NbGe₂, NbGe₂ at 2.3 Å", "Cd ends, before relaxing and in one cell of its face, in Cd, Cd at 2.8 Å"], "other_endings": [], "bonding": "shortest distance across 2.95 Å (Cd–Ge, the film's atom first); contacts within 1.17 times their covalent radii and 0.7 Å of both atoms' shortest: Cd–Ge 28.2 per nm² at 2.95–3.07 Å, Cd–Nb 14.1 per nm² at 3.08–3.17 Å", "structure": {"cell_A": [[4.957, 0.0, 0.0], [-2.478, 4.293, 0.0], [0.0, 0.0, 40.32]], "symbols": "Nb Ge Ge Nb Ge Ge Nb Ge Ge Nb Ge Ge Nb Ge Ge Nb Ge Ge Cd Cd Cd Cd Cd Cd Cd Cd Cd Cd Cd Cd Cd Cd Cd", "substrate_atoms": 18, "positions_from_the_learned_potential_A": [[2.48, 0.0, 7.44], [2.46, 2.82, 7.2], [0.01, 1.47, 7.21], [1.24, 2.15, 9.59], [-1.29, 3.57, 9.53], [3.76, 0.72, 9.54], [3.72, 2.15, 11.8], [1.26, 3.59, 11.8], [1.21, 0.7, 11.8], [-0.0, 4.29, 14.05], [2.48, 2.88, 14.05], [-0.01, 1.4, 14.05], [1.24, 2.14, 16.29], [-1.26, 3.58, 16.3], [3.74, 0.69, 16.31], [-1.23, 2.14, 18.49], [1.25, 3.6, 18.59], [1.26, 0.67, 18.57], [2.81, 0.65, 33.12], [1.16, 3.51, 30.14], [2.81, 0.65, 27.16], [1.16, 3.51, 23.8], [2.91, 0.73, 21.24], [0.33, 2.08, 33.12], [1.16, 0.65, 30.14], [0.33, 2.08, 27.16], [1.17, 0.66, 24.04], [0.44, 2.14, 21.04], [2.81, 3.51, 33.12], [3.64, 2.08, 30.14], [2.81, 3.52, 27.16], [3.65, 2.09, 24.46], [-2.03, 3.56, 21.26]], "relaxed_positions_A": [[2.48, 0.0, 7.44], [2.46, 2.82, 7.2], [0.01, 1.47, 7.21], [1.24, 2.15, 9.59], [-1.29, 3.57, 9.53], [3.76, 0.72, 9.54], [3.72, 2.15, 11.8], [1.26, 3.59, 11.8], [1.21, 0.7, 11.8], [-0.0, 4.29, 14.06], [2.49, 2.89, 14.07], [-0.01, 1.41, 14.07], [1.24, 2.15, 16.31], [-1.27, 3.6, 16.34], [3.75, 0.68, 16.34], [-1.22, 2.15, 18.5], [1.21, 3.59, 18.65], [1.25, 0.69, 18.65], [2.86, 0.67, 33.2], [1.2, 3.53, 30.22], [2.85, 0.67, 27.24], [1.19, 3.53, 23.88], [2.9, 0.7, 21.19], [0.38, 2.1, 33.2], [1.2, 0.67, 30.22], [0.38, 2.11, 27.24], [1.19, 0.68, 24.01], [0.44, 2.12, 21.1], [2.86, 3.53, 33.2], [3.68, 2.1, 30.22], [2.85, 3.54, 27.24], [3.67, 2.1, 24.52], [-2.05, 3.56, 21.2]], "largest_force_eV_per_A": 0.018}, "run_times": ["structure search with the learned potential PET-MAD and D3 (33 atoms): 73 s on 16 vCPUs (AMD EPYC).", "r²SCAN+rVV10 relaxation of a slab in our DFT code, 3 runs (15 to 33 atoms): 14 to 54 s each on 16 vCPUs (AMD EPYC).", "r²SCAN+rVV10 single point of a slab in our DFT code, 3 runs (15 to 33 atoms): 14 to 62 s each on 16 vCPUs (AMD EPYC, Intel Xeon)."]}